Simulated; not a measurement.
{"formula": "SrZr(PO4)2", "space_group": "P-1", "property": "point defect", "of": {"defect": "interstitial Zr"}, "method": {"name": "DD-RSH-CAM supercell at one k-point, with the atoms held where r²SCAN left them after a search in PBEsol, and corrected for its size", "program": "VASP 6.6.1, with our DFT code for the band gap and the permittivities, and pydefect 0.10.1 for the correction"}, "notes": ["Charges from +4 to −2 were calculated, in a supercell of 96 atoms whose images lie 10.8 Å apart. There, at one mean-value k-point, away from Γ, VASP relaxed 18 defect structures with PBEsol, and then, with r²SCAN, the best at each charge that the defect held. A relaxation stops, often at its first step in the second functional, once it is predicted to gain under 4 meV more in the first or 8 meV in the second, and that gain is counted. One that runs out of steps may have up to 50 meV left. The size correction (after Kumagai and Oba) uses a static permittivity of 8.6 to 11.8 by axis.", "Where Zr has a partly filled d or f shell, its levels are less sure, since its structures and spins come from semilocal functionals, and a hybrid too can misplace such a shell.", "Each charge's spin was chosen at a k-point that splits degenerate levels, and in PBEsol unless another came close there, so a higher one may be the true one. Only its likeliest places were calculated, so a lower one may have been missed. Only the nearest neighbours are listed, so longer bonds may be left out.", "The remaining notes are on the crystal's structure and ground state.", "The gap in r²SCAN is typically 20 to 30% too narrow, by our tests."], "caution": "Some of these results are doubtful; see the notes after them.", "values": {"host_band_gap_eV": 8.42, "stable_charges": null, "transition_levels": [{"charges": "+4/+3", "above_valence_band_eV": 4.45, "below_conduction_band_eV": 3.97}, {"charges": "+3/+1", "above_valence_band_eV": null, "below_conduction_band_eV": null}, {"charges": "+1/-1", "above_valence_band_eV": null, "below_conduction_band_eV": null}, {"charges": "-1/-2", "above_valence_band_eV": 7.82, "below_conduction_band_eV": 0.6}]}, "structure": {"cell": {"a": 5.143, "b": 7.753, "c": 7.911, "alpha": 92.6, "beta": 95.97, "gamma": 90.35}, "sites": [["Sr", "2i", 0.1988, 0.0241, 0.2705], ["Zr", "2i", 0.1614, 0.5268, 0.2224], ["P", "2i", 0.2847, 0.2492, 0.872], ["P", "2i", 0.2995, 0.7098, 0.6251], ["O", "2i", 0.0617, 0.6858, 0.7281], ["O", "2i", 0.0878, 0.2574, 0.7091], ["O", "2i", 0.192, 0.4175, 0.9663], ["O", "2i", 0.2387, 0.0872, 0.961], ["O", "2i", 0.2697, 0.5803, 0.4732], ["O", "2i", 0.3105, 0.8971, 0.5778], ["O", "2i", 0.4301, 0.7266, 0.1679], ["O", "2i", 0.4518, 0.3335, 0.2594]], "relaxed_in": "r²SCAN", "starting_structure": "a calculated one from the Materials Project"}, "ground_state": {"method": "r²SCAN", "program": "our DFT code", "energy_above_hull_meV_per_atom": 5, "magnetic_order": "none"}, "notes_on_the_results": {"notes": ["VASP then ran DD-RSH-CAM on seven of the defect's structures and on the perfect cell, with the atoms held. Those are the states that were stable in r²SCAN or might become so, with any other spin that lay lowest in PBEsol but that neither of the two could hold, and the hybrid hasn't tested any other charge. The valence-band top is the perfect cell's highest level, moved by r²SCAN's step from its k-point to the true top, and the gap of 8.4 eV is DD-RSH-CAM's by our DFT code. DD-RSH-CAM's share of exact exchange falls from 100% at short range to 33% at long range, which is the inverse of the crystal's electronic permittivity, and is half way between at 0.3 Å. Where a band edge is made of d levels whose shell isn't full, DD-RSH-CAM's gap can be far too wide: by 1 to 3 eV in the monoxides from MnO to NiO (Liu et al., 2020, J. Phys.: Condens. Matter 32, 015502). In our tests it is 0.7 eV too wide in TiO₂, whose shell is empty, and in LiCoO₂, whose cobalt has no moment, it is 6.5 eV where HSE06 gives 4.2.", "The study in r²SCAN has these doubts. The closed shell at a charge of 0 came out unstable beside a stable open one, from whose structure it wasn't started. So a lower form or spin of it may have been missed, and its energy and levels aren't settled. The hybrid ran only on its structures, so a level beside a charge of 0 isn't settled here either.", "At a charge of +2 it was run only without spin, between two states that have spin. So a lower state there may have been missed, and the level that skips it isn't settled.", "As the Fermi level rises through the gap, the defect's charge seems to go from +4 to +3, then +1, then −1, then −2. (+4/+3) lies 4.45 eV above the valence-band top and 3.97 eV below the conduction-band bottom. (+3/+1) isn't settled, and came out 5.81 eV above the valence-band top and 2.61 eV below the conduction-band bottom. It takes more than one electron at once, but there the charge +2 lies 0.08 eV higher, so near that a negative U isn't shown. (+1/−1) isn't settled, and came out 6.89 eV above the valence-band top and 1.53 eV below the conduction-band bottom. It takes more than one electron at once (negative U), and there the charge 0 lies 0.43 eV higher. (−1/−2) lies 7.82 eV above the valence-band top and 0.60 eV below the conduction-band bottom.", "Counting from the valence-band top, the study from r²SCAN's energies, in HSE06's gap of 6.1 eV, has (+4/+3) at 3.07 eV; (+3/+2) at 3.78 eV; (+2/+1) at 4.17 eV; (+1/−1) at 5.37 eV; (−1/−2) at 6.04 eV. That puts (+4/+3) 3.02 eV, (+3/+2) 2.31 eV, (+2/+1) 1.92 eV, (+1/−1) 0.73 eV and (−1/−2) 0.05 eV below HSE06's conduction-band bottom. Not all of that study's levels are settled.", "At a charge of +4, it has 6 O at 1.96 to 2.22 Å, and 2 O atoms have moved 0.7 Å towards it. At a charge of +3, with one unpaired electron and 85% of the atoms' spin on one Zr, it has 7 O at 2.06 to 2.50 Å. At a charge of +1, with one unpaired electron and 90% of the atoms' spin on two Zr, it has 6 O at 2.07 to 2.25 Å, and one P atom has moved 1.4 Å off its site. At a charge of −1, with one unpaired electron and 74% of the atoms' spin on two Zr, it has 5 O at 2.15 to 2.55 Å. At a charge of −2, it has 4 O at 2.16 to 2.34 Å.", "At a charge of +2, DD-RSH-CAM leaves a force of 1.2 eV/Å, net of any in the perfect cell, on an atom of a localised state that misses being stable by 0.08 eV, so that state might gain up to some tenths of an eV by relaxing.", "In the study in r²SCAN, the last electron at a charge of −2 is bound hardly more deeply, if at all, than one that traps itself in the perfect crystal, which gains 0.94 eV with its self-interaction avoided. So it may belong or pass to the host, and that charge may not be stable."], "on_the_method": {"known_error": "This sort of defect wasn't checked systematically, but donors' levels deeper than 0.1 eV were 0.4 eV from measured ones on average, and anion vacancies' 0.2 eV."}}, "run_times": {"this_property": ["Our DFT code, r²SCAN DFPT permittivity and Born charges with their ground state (24 atoms, 36 k-points, further k-points of its own for the field's response): 16 s on 16 vCPUs (AMD EPYC).", "Our DFT code, RPA@r²SCAN dielectric matrix at one q-point with its ground state (24 atoms, 2 k-points, 1,307 empty bands, 150 eV screening cutoff): 33 s on 16 vCPUs (AMD EPYC).", "Our DFT code, DD-RSH-CAM single point (24 atoms, 16 k-points): 62 s on 16 vCPUs (AMD EPYC).", "Our DFT code, DD-RSH-CAM's screened stand-in single point with band energies (24 atoms, 16 k-points, bands at 2 k-points): 82 s on 16 vCPUs (AMD EPYC).", "Our DFT code, r²SCAN single point (24 atoms, 36 k-points): 18 s on 4 vCPUs (Intel Xeon).", "Our DFT code, HSE06 single point with band energies (24 atoms, 16 k-points, bands at 2 k-points): 95 s on 16 vCPUs (AMD EPYC).", "Our DFT code, r²SCAN single point with band energies (24 atoms, 64 k-points, bands at 4 k-points): 11 s on 16 vCPUs (AMD EPYC).", "Our DFT code, r²SCAN DFPT Γ-point phonons, permittivity and Born charges with their ground state (24 atoms, 36 k-points, further k-points of its own for the field's response): 63 s on 16 vCPUs (AMD EPYC).", "pydefect, finite-size charge corrections, 28 runs: 2 to 4 s each on 4 vCPUs, summing to 73 s.", "Its runs, timed or not, include those on the perfect crystal, and the semilocal search for the defect's structures."]}}